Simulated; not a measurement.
{"property": "hyperfine couplings of a paramagnetic defect, as ESR and ENDOR would see them", "host": "cubic BN", "formula": "BN", "defect": "Mg on a site of B next to an interstitial H", "symbol": "Mg_B–H_i", "charge": 1, "spin_S": "1/2", "method": "Every coupling is calculated by DFT, and not measured, in the plane-wave PAW program VASP 6.6.1 (a patched build), with the tensors as in Szász, Hornos, Marsman and Gali (Phys. Rev. B 88, 075202). Each is under its method's name: the screened hybrid HSE06; DD-PBE0, an unscreened hybrid with a share of 1/ε∞ = 0.224 of exact exchange (with ε∞ from r²SCAN in our DFT code); the meta-GGA r²SCAN; or the GGA PBEsol. With less exact exchange a trapped carrier tends to spread further. The cell has 216 sites, on r²SCAN's lattice from our DFT code, with the Γ point alone, a cutoff of 405 eV and the PAW files B, H, Mg_pv and N. The starting structure and the spin came from an earlier search over sites, shapes and spins, in r²SCAN and HSE06 in our DFT code. HSE06 relaxed it at that spin, aiming at forces under 0.05 eV/Å. Each method was then made self-consistent at that one structure and spin, from HSE06's orbitals. The contact term includes VASP's perturbative term for the core's polarisation at B and N, which VASP finds with a GGA's potential in every method. It leaves out the frozen core's polarisation at Mg. The calculation is scalar-relativistic, with no spin–orbit coupling, and so has no g shift and no orbital term. It has no vibrations either. Nuclear spins, moments and abundances are from EasySpin's table, after Stone (IAEA INDC(NDS)-0658 and 0650).", "lab_check": "For nuclei other than transition-metal guests' own, the method passed its check against 73 measured couplings of 45 centres: HSE06's median error in a coupling's size was 7%, with 65 within 30%. DD-PBE0's was 7%, r²SCAN's 10% and PBEsol's 19%. HSE06's median error in 16 measured quadrupole couplings' sizes was 8%, and 58 of 71 centres had the point group of their source's model. Signs weren't checked, and many of the measured values were read from abstracts or from others' tables. Another 8 measured centres have no finished calculation.", "known_error": "In tests in HSE06 on a few centres, the largest coupling of the atom with the most spin changed by up to 7% in a cell twice as large (5 centres, in SiC, AlN, Si₃N₄ and HfO₂), by up to 3% with a higher cutoff and finer grids (9 centres), and by under 1% when relaxed further (10). In the first two of those tests, weaker couplings changed by up to 11% and 6%. All of those were at the Γ point. For five more centres in smaller cells of InGaZnO₄, In₂O₃ and ZnO, three of them at a mean-value point, the higher cutoff and finer grids changed none by over 4%. In narrower gaps the spin reaches further, and the errors are larger: for Se⁺ in Si, in PBEsol, 512 sites on a mesh changed the nearest Si's coupling by about 20%, and a weaker one by over a factor of two. Each PAW file was tested on a few small radicals or free ions, against all-electron X2C in PySCF in the same functional, with the coupling's operator by our own code. Each isotope below has VASP's error in a for the worst test with s-like spin, and for the worst with pure p or d spin, whose a comes from polarisation alone, where there was such a test. Those errors are percentages of the all-electron HSE06 value, and a positive one lies on the side away from zero. With p or d spin, much of r²SCAN's and PBEsol's difference from HSE06 in a is this error in the core's treatment, so b and the atoms' spins compare the functionals more fairly. The field gradients weren't tested in that way. Quadrupole couplings of B, Zn, Ga, Ge and In may be somewhat off. Searching 61 defects again, with three times the random moves, found a lower state at 7 of their 183 stable charges (4%).", "definitions": "Couplings are for H = S·A·I, with the state's whole spin S, and include the sign of the isotope's magnetic moment. The isotropic part a is the contact term. The axial part b is half of the dipolar principal value of largest size, so an axial tensor has a + 2b along its axis and a − b across it. At g = 2, 28.0 MHz splits a line by 1 mT. Vzz is the electric field gradient's principal value of largest size, and η is |Vxx − Vyy|/|Vzz|. In the methods other than HSE06, b and Vzz are from the principal values whose axes lie nearest to HSE06's. An atom's spin is the net spin, in electrons, of all the space that is nearer to it than to any other atom, so a vacancy's is shared among its neighbours. The parts by angular momentum are those within its PAW sphere, which misses much of a diffuse orbital and can take in some of a neighbour's. Places are in Å from the defect's middle. They and the axes are in the Cartesian frame of the primitive cell below. A small v is a vacancy.", "notes": ["In HSE06 18% of the net spin lies on the half of the cell's atoms that are furthest from the defect and from its main spins, so its couplings probably depend on the cell's size."], "structure_in_HSE06": {"in_words": "One H lies between the sites, with 1 N at 1.00 Å. One Mg lies on a 4-fold site of B, with 4 N at 1.83 to 1.86 Å. Those two atoms are 2.84 Å apart.", "atoms_as_element_x_y_z_spin": ["H 0.81 -0.82 -0.82 0.00", "Mg -0.81 0.82 0.82 0.02", "N 0.24 -0.25 -0.25 0.00", "N 1.89 -0.05 -1.91 0.00", "N 1.89 -1.91 -0.05 0.00", "N 0.03 -1.91 -1.91 0.00", "B 1.01 0.90 -1.03 0.00", "B 1.01 -1.03 0.90 0.00", "B -0.92 -1.03 -1.03 0.00", "N -1.89 -0.20 1.89 0.05", "N -1.89 1.89 -0.20 0.05", "N 0.22 1.92 1.91 0.33", "B 2.80 -0.97 -0.97 0.00", "B 0.95 -0.97 -2.81 0.00", "B 0.95 -2.81 -0.97 0.00"]}, "spin_on_all_atoms_by_element": {"HSE06": {"B": -0.02, "H": 0.0, "Mg": 0.02, "N": 1.0}, "DD-PBE0": {"B": -0.01, "H": 0.0, "Mg": 0.02, "N": 0.99}, "r²SCAN": {"B": -0.02, "H": 0.0, "Mg": 0.02, "N": 1.0}, "PBEsol": {"B": 0.04, "H": 0.0, "Mg": 0.02, "N": 0.94}}, "isotopes": {"²⁵Mg": {"I": "5/2", "γ/2π_MHz/T": -2.608, "Q_barn": 0.199, "natural_abundance_percent": 10.0, "tests_on_radicals": {"with s-like spin": {"all_electron_a_in_HSE06_MHz": -177, "VASP's_error_percent": {"HSE06": 0, "r²SCAN": -6, "PBEsol": 0}}, "VASP's_error_in_b_in_HSE06_percent": 1}}, "¹H": {"I": "1/2", "γ/2π_MHz/T": 42.577, "natural_abundance_percent": 99.9885, "tests_on_radicals": {"with s-like spin": {"all_electron_a_in_HSE06_MHz": 1440, "VASP's_error_percent": {"HSE06": 0, "r²SCAN": 1, "PBEsol": 0}}}}, "¹⁴N": {"I": "1", "γ/2π_MHz/T": 3.078, "Q_barn": 0.02044, "natural_abundance_percent": 99.632, "tests_on_radicals": {"with s-like spin": {"all_electron_a_in_HSE06_MHz": 127, "VASP's_error_percent": {"HSE06": 2, "r²SCAN": 13, "PBEsol": 5}}, "with pure p spin": {"all_electron_a_in_HSE06_MHz": 26.2, "VASP's_error_percent": {"HSE06": 6, "r²SCAN": 67, "PBEsol": 22}}, "VASP's_error_in_b_in_HSE06_percent": 3}}, "¹¹B": {"I": "3/2", "γ/2π_MHz/T": 13.663, "Q_barn": 0.04059, "natural_abundance_percent": 80.1, "tests_on_radicals": {"with s-like spin": {"all_electron_a_in_HSE06_MHz": 375, "VASP's_error_percent": {"HSE06": 1, "r²SCAN": 2, "PBEsol": 4}}, "with pure p spin": {"all_electron_a_in_HSE06_MHz": -22.0, "VASP's_error_percent": {"HSE06": 99, "r²SCAN": -81, "PBEsol": 5}}, "VASP's_error_in_b_in_HSE06_percent": 2}}}, "about_the_shells": "No symmetry was imposed on the runs. The approximate point group has those of the crystal's operations that keep the nearby atoms within 0.07 Å (0.2 Å in a flexible network, if its bonds match), and the main spins and their couplings within 15%, in HSE06 or on a mesh if one was run. Spins and tensors are averaged over it, since the supercell and its k-point often have less symmetry than the defect. Where they split like nuclei by more than that, the group found is too low. A shell is the nuclei of one element that lie about as far from the defect's middle and whose principal values match within about 5% of the largest, by symmetry or by chance. Its values are their mean, and its place, neighbours and axis are those of one of them. Only the defect's own atoms, those with the most spin and the most strongly coupled are given, and none that lies nearly as close to the defect's image in the next cell. The values are for one frozen structure, whose spin can be gathered on fewer atoms than ESR finds. A real centre that hops or tunnels between like distortions shows their average, and one on another of the host's sites may differ.", "approximate_point_group": "Cs", "shells": [{"nucleus": "²⁵Mg", "count": 1, "role": "the defect's own", "place_Å": "-0.81 0.82 0.82", "from_the_nearest_atom_with_the_most_spin_Å": 1.86, "neighbours": "4 N at 1.83 to 1.86 Å", "spin_on_each_atom": {"HSE06": 0.021, "DD-PBE0": 0.02, "r²SCAN": 0.017, "PBEsol": 0.017}, "spin_in_its_sphere_in_HSE06": {"s": -0.004, "p": 0.013, "d": 0.009}, "isotropic_a_MHz": {"HSE06": 9.63, "DD-PBE0": 9.2, "r²SCAN": 5.07, "PBEsol": 3.37}, "axial_b_MHz": {"HSE06": -2.97, "DD-PBE0": -2.89, "r²SCAN": -2.14, "PBEsol": -2.0}, "principal_values_in_HSE06_MHz": [12.7, 12.5, 3.69], "axis_of_b_in_HSE06": "0.77 0.46 0.46", "quadrupole_coupling_eQVzz/h_MHz": {"HSE06": -12.6, "DD-PBE0": -12.4, "r²SCAN": -10.8, "PBEsol": -10.3}, "η_in_HSE06": 0.4}, {"nucleus": "¹H", "count": 1, "role": "the defect's own", "place_Å": "0.81 -0.82 -0.82", "from_the_nearest_atom_with_the_most_spin_Å": 3.92, "neighbours": "1 N at 1.00 Å", "spin_on_each_atom": {"HSE06": 0.0, "DD-PBE0": 0.0, "r²SCAN": 0.0, "PBEsol": 0.0}, "isotropic_a_MHz": {"HSE06": -0.98, "DD-PBE0": -0.97, "r²SCAN": -0.93, "PBEsol": -0.71}, "axial_b_MHz": {"HSE06": 0.72, "DD-PBE0": 0.7, "r²SCAN": 0.6, "PBEsol": 0.56}, "principal_values_in_HSE06_MHz": [-1.87, -1.52, 0.46], "axis_of_b_in_HSE06": "-0.37 0.66 0.66"}, {"nucleus": "¹⁴N", "count": 1, "role": "the one with the most spin in HSE06", "place_Å": "0.22 1.92 1.91", "neighbours": "3 B at 1.52 Å and 1 Mg at 1.86 Å", "spin_on_each_atom": {"HSE06": 0.327, "DD-PBE0": 0.314, "r²SCAN": 0.223, "PBEsol": 0.188}, "spin_in_its_sphere_in_HSE06": {"s": 0.01, "p": 0.249}, "isotropic_a_MHz": {"HSE06": 15.3, "DD-PBE0": 14.0, "r²SCAN": 14.4, "PBEsol": 5.56}, "core's_part_of_a_in_HSE06_MHz": -18.8, "axial_b_MHz": {"HSE06": 18.8, "DD-PBE0": 18.1, "r²SCAN": 12.8, "PBEsol": 10.6}, "principal_values_in_HSE06_MHz": [52.9, -3.56, -3.55], "axis_of_b_in_HSE06": "0.62 0.56 0.56", "quadrupole_coupling_eQVzz/h_MHz": {"HSE06": 0.23, "DD-PBE0": 0.16, "r²SCAN": -1.18, "PBEsol": -1.35}, "η_in_HSE06": 0.94}, {"nucleus": "¹¹B", "count": 2, "place_Å": "0.98 0.85 2.69", "from_the_nearest_atom_with_the_most_spin_Å": 1.52, "neighbours": "4 N at 1.52 to 1.57 Å", "spin_on_each_atom": {"HSE06": -0.002, "DD-PBE0": -0.002, "r²SCAN": -0.002, "PBEsol": 0.003}, "spin_in_its_sphere_in_HSE06": {"s": -0.003, "p": -0.004}, "isotropic_a_MHz": {"HSE06": -15.1, "DD-PBE0": -14.3, "r²SCAN": -12.0, "PBEsol": -6.51}, "core's_part_of_a_in_HSE06_MHz": 0.48, "axial_b_MHz": {"HSE06": 1.44, "DD-PBE0": 1.38, "r²SCAN": 0.96, "PBEsol": 0.84}, "principal_values_in_HSE06_MHz": [-17.6, -15.4, -12.2], "axis_of_b_in_HSE06": "0.64 -0.47 0.61", "quadrupole_coupling_eQVzz/h_MHz": {"HSE06": -0.33, "DD-PBE0": -0.33, "r²SCAN": -0.36, "PBEsol": -0.34}, "η_in_HSE06": 0.34}, {"nucleus": "¹¹B", "count": 1, "place_Å": "-0.85 2.68 2.68", "from_the_nearest_atom_with_the_most_spin_Å": 1.52, "neighbours": "4 N at 1.52 to 1.57 Å", "spin_on_each_atom": {"HSE06": -0.005, "DD-PBE0": -0.004, "r²SCAN": -0.003, "PBEsol": 0.001}, "spin_in_its_sphere_in_HSE06": {"s": -0.003, "p": -0.006}, "isotropic_a_MHz": {"HSE06": -15.2, "DD-PBE0": -14.5, "r²SCAN": -12.4, "PBEsol": -6.65}, "core's_part_of_a_in_HSE06_MHz": 0.85, "axial_b_MHz": {"HSE06": -1.13, "DD-PBE0": -1.1, "r²SCAN": -0.79, "PBEsol": -0.77}, "principal_values_in_HSE06_MHz": [-17.5, -15.1, -13.1], "quadrupole_coupling_eQVzz/h_MHz": {"HSE06": 0.32, "DD-PBE0": 0.31, "r²SCAN": 0.27, "PBEsol": 0.24}, "η_in_HSE06": 0.68}, {"nucleus": "¹⁴N", "count": 2, "place_Å": "1.88 1.76 3.58", "from_the_nearest_atom_with_the_most_spin_Å": 2.36, "neighbours": "4 B at 1.55 to 1.57 Å", "spin_on_each_atom": {"HSE06": 0.061, "DD-PBE0": 0.06, "r²SCAN": 0.048, "PBEsol": 0.042}, "spin_in_its_sphere_in_HSE06": {"s": 0.002, "p": 0.051}, "isotropic_a_MHz": {"HSE06": 3.67, "DD-PBE0": 3.43, "r²SCAN": 4.11, "PBEsol": 1.9}, "core's_part_of_a_in_HSE06_MHz": -3.9, "axial_b_MHz": {"HSE06": 3.98, "DD-PBE0": 3.9, "r²SCAN": 3.14, "PBEsol": 2.68}, "principal_values_in_HSE06_MHz": [11.6, -0.34, -0.29], "axis_of_b_in_HSE06": "0.69 0.33 0.65", "quadrupole_coupling_eQVzz/h_MHz": {"HSE06": 0.49, "DD-PBE0": 0.47, "r²SCAN": 0.31, "PBEsol": 0.26}, "η_in_HSE06": 0.09}, {"nucleus": "¹⁴N", "count": 1, "place_Å": "0.06 3.58 3.58", "from_the_nearest_atom_with_the_most_spin_Å": 2.36, "neighbours": "4 B at 1.55 to 1.57 Å", "spin_on_each_atom": {"HSE06": 0.06, "DD-PBE0": 0.059, "r²SCAN": 0.047, "PBEsol": 0.041}, "spin_in_its_sphere_in_HSE06": {"s": 0.002, "p": 0.05}, "isotropic_a_MHz": {"HSE06": 3.87, "DD-PBE0": 3.64, "r²SCAN": 4.2, "PBEsol": 2.03}, "core's_part_of_a_in_HSE06_MHz": -3.81, "axial_b_MHz": {"HSE06": 3.87, "DD-PBE0": 3.79, "r²SCAN": 3.02, "PBEsol": 2.58}, "principal_values_in_HSE06_MHz": [11.6, -0.05, 0.04], "axis_of_b_in_HSE06": "0.43 0.64 0.64", "quadrupole_coupling_eQVzz/h_MHz": {"HSE06": 0.52, "DD-PBE0": 0.51, "r²SCAN": 0.39, "PBEsol": 0.35}, "η_in_HSE06": 0.28}, {"nucleus": "¹⁴N", "count": 2, "place_Å": "-1.89 -0.20 1.89", "from_the_nearest_atom_with_the_most_spin_Å": 2.99, "neighbours": "3 B at 1.50 to 1.52 Å and 1 Mg at 1.83 Å", "spin_on_each_atom": {"HSE06": 0.05, "DD-PBE0": 0.05, "r²SCAN": 0.047, "PBEsol": 0.045}, "spin_in_its_sphere_in_HSE06": {"s": 0.001, "p": 0.039}, "isotropic_a_MHz": {"HSE06": 1.73, "DD-PBE0": 1.59, "r²SCAN": 2.31, "PBEsol": 0.77}, "core's_part_of_a_in_HSE06_MHz": -3.0, "axial_b_MHz": {"HSE06": 3.09, "DD-PBE0": 3.1, "r²SCAN": 2.83, "PBEsol": 2.63}, "principal_values_in_HSE06_MHz": [7.92, -1.37, -1.35], "axis_of_b_in_HSE06": "0.75 0.63 -0.22", "quadrupole_coupling_eQVzz/h_MHz": {"HSE06": -2.85, "DD-PBE0": -2.86, "r²SCAN": -2.99, "PBEsol": -2.8}, "η_in_HSE06": 0.08}], "agreement_between_methods": {"about": "Each is against HSE06. The overlap is 1 − Σ|s − s′|/Σ(|s| + |s′|) over all atoms, and is 1 where their spins are the same. The counts and the mean are over the shells above that have a principal value of 5 MHz or more in HSE06, and the mean is of the changes' sizes, in the principal value whose axis lies nearest to that of HSE06's largest. DD-PBE0 has nearly HSE06's share of exact exchange in this host, so their agreement is little test.", "DD-PBE0": {"overlap_of_the_atoms'_spins": 0.98, "shells_with_the_same_sign_of_a": "7 of 7", "same_strongest_shell": true, "mean_change_in_the_largest_principal_value_percent": 4}, "r²SCAN": {"overlap_of_the_atoms'_spins": 0.85, "shells_with_the_same_sign_of_a": "7 of 7", "same_strongest_shell": true, "mean_change_in_the_largest_principal_value_percent": 19}, "PBEsol": {"overlap_of_the_atoms'_spins": 0.79, "shells_with_the_same_sign_of_a": "7 of 7", "same_strongest_shell": true, "mean_change_in_the_largest_principal_value_percent": 45}}, "host_crystal": {"space_group": "F-43m", "primitive_cell_Å": ["1.8049 -1.8049 0.0000", "-1.8049 0.0000 -1.8049", "1.8049 1.8049 0.0000"], "supercell_matrix": [[-3, 0, 3], [-3, 0, -3], [-3, -6, -3]], "nearest_image_Å": 10.8}, "run_times": ["a rough start in PBEsol or PBEsol+U, an HSE06 relaxation, and the couplings in HSE06 and then in the three other methods, in VASP (217 atoms): 2,409 s on 16 vCPUs (Intel Xeon)."]}